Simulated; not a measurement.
{"formula": "NdMn6Ge6", "space_group": "P6/mmm", "property": "magnetic ground state among collinear orders", "method": {"name": "r²SCAN", "program": "our DFT code", "known_error": "On metals of V to Ni other than oxides and halides in our tests, it told rightly whether a magnet has a net moment or is an antiferromagnet in 82 of 96, made strong magnets' net moments 14% too large on average, and gave moments to 13 of 22 that have no magnetic order. Its competing phases and elements may have used one too. Put on one zero, their energies agreed within 0.13 meV per atom in nine of ten, but about one magnetic run in fifty ended in another state."}, "notes": ["The moments are spins alone, and a site's is that within a sphere whose radius is about 0.4 of its atom's shortest bond.", "A label such as Ge2 counts that element's sites, in the structure's order.", "Nd is calculated as trivalent, with its 4f electrons held in the core, so their moment and levels are left out. Its PAW file is pslibrary's, regenerated with an added f projector that was set by agreement with VASP.", "r²SCAN can give a metal moments that are too large, or that the real one lacks, and can choose the wrong order."], "caution": "Some of these results are doubtful; see the notes after them.", "structure": {"cell": {"a": 5.229, "c": 8.199}, "sites": [["Nd", "1a", 0, 0, 0], ["Mn", "6i", 0.5, 0, 0.2532], ["Ge", "2c", "1/3", "2/3", 0], ["Ge", "2d", "1/3", "2/3", 0.5], ["Ge", "2e", 0, 0, 0.3476]], "relaxed_in": "r²SCAN", "starting_structure": "a calculated one from the Materials Project"}, "values": {"magnetic_order_without_4f_moments": "antiferromagnetic", "kind_of_order_is_decided_in_this_method": false, "net_moment_without_4f_moments_μB_per_formula_unit": 0.0, "site_moments_without_4f_moments_μB": {"Mn": [2.51, -2.51], "Ge2": [0.16, -0.16], "Ge3": [0.13, -0.13]}, "list_of_orders": [{"order": "the ground state's order (spins opposed in none of the Mn–Mn pairs at 2.61 Å, none at 4.05 Å and all at 4.17 Å)", "energy_meV_per_magnetic_atom": -12.8}, {"order": "parallel spins", "energy_meV_per_magnetic_atom": 0}, {"order": "spins opposed in none of the Mn–Mn pairs at 2.61 Å, all at 4.05 Å and none at 4.17 Å", "energy_meV_per_magnetic_atom": 7.3}, {"order": "spins opposed in none of the Mn–Mn pairs at 2.61 Å, all at 4.05 Å and all at 4.17 Å", "energy_meV_per_magnetic_atom": 13.3}]}, "ground_state": {"method": "r²SCAN", "program": "our DFT code", "energy_above_hull_meV_per_atom": 90}, "notes_on_the_results": {"notes": ["By their coarse meshes of k-points, the list's energies can be several meV off.", "The magnetic order is undecided, since the lowest states are too close to rank with confidence. One of them has a net moment of 5.7 μB per formula unit, and the values are for another. Spins are parallel out to 4.05 Å, and opposed in all of the Mn–Mn pairs at 4.15 Å and in none at 4.53 Å. The spins form (001) layers 4.2 Å apart, two up and two down.", "This is the lowest state found from 19 collinear starts. The list's distances and energies, per Mn, are from rougher runs with fewer k-points, on the structure relaxed from parallel spins. With the two compared states relaxed and with the full k-points, this state lies 13.9 meV per Mn below parallel spins. The list leaves out further states, from +47 up."]}}